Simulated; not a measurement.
{"formula": "Ca2YVO6", "space_group": "P2_1/c", "property": "refractive index and optical absorption", "method": {"name": "r²SCAN by independent particles, moved to HSE06's gap, without excitons, local fields, phonons or spin–orbit coupling", "program": "dft", "known_error": "In our tests on 54 crystals with direct gaps over 1.2 eV, it missed the refractive index measured below the gap by 3% on average, while Abbe numbers were about a quarter too high, and absorption near the edge was often only half the measured."}, "notes": ["The onsets share the error of HSE06's gap. In our tests on 25 oxides of early transition metals to which it gave 2 to 4 eV, HSE06 missed the measured gap, mostly an edge of absorption, by 0.4 eV on average, and was usually too wide.", "The remaining notes are on the crystal's structure and ground state.", "In our tests on thirteen oxides of pentavalent V, the gap in r²SCAN was from 13% narrower than the measured one to 30% wider, and more often wider."], "structure": {"cell": {"a": 5.474, "b": 5.692, "c": 9.544, "beta": 124.45}, "sites": [["Ca", "4e", 0.264, 0.0557, 0.7481], ["Y", "2a", 0, 0, 0], ["V", "2d", 0.5, 0, 0.5], ["O", "4e", 0.1702, 0.0392, 0.2732], ["O", "4e", 0.2727, 0.6815, 0.05], ["O", "4e", 0.3837, 0.2238, 0.0601]], "relaxed_in": "r²SCAN", "starting_structure": "a guess, made by putting other elements into a known structure and scaling its cell"}, "values": {"refractive_index_at_long_wavelengths": 2.24, "electronic_permittivity": 5.03, "refractive_index_at_589_nm": 2.38, "refractive_index_at_589_nm_by_polarisation": {"nearly perpendicular to the bc plane": 2.36, "at 7° from c": 2.39, "along b": 2.4}, "birefringence_at_long_wavelengths": 0.027, "birefringence_at_589_nm": 0.038, "abbe_number": 11, "onset_of_direct_absorption_at_1_per_μm_eV": 3.34, "onset_above_band_gap_eV": 0.13, "onset_of_direct_absorption_at_10_per_μm_eV": 3.43, "direct_absorption_at_589_nm_per_μm": 0, "efficiency_of_an_ideal_solar_cell_0.5_μm_thick_by_direct_absorption_percent": 2.1}, "ground_state": {"method": "r²SCAN", "program": "dft", "energy_above_hull_meV_per_atom": 111, "magnetic_order": "none"}, "notes_on_the_results": {"notes": ["Every transition is moved up by 1.06 eV, which makes the least direct gap 3.23 eV, as in HSE06. The band gap in HSE06 is 3.21 eV, and without phonons nothing is absorbed between the two.", "The transition across r²SCAN's least direct gap, at Γ, is weak: its Kane energy 2|p|²/m is 0.12 eV, as a mean over polarisations. The first transition at that point whose mean Kane energy is 1 eV or more lies 0.30 eV higher.", "The polarisations' onsets lie close together: their spread, from where one reaches 1 per μm to where all do, is 0.04 eV.", "Up to 10 eV, the mean ε₂, smoothed, has peaks of 7.8 at 4.1 eV, 4.0 at 6.9 eV and 5.3 at 8.3 eV."]}, "run_times": {"this_property": ["HSE06 single point with band energies (20 atoms, 40 k-points, bands at 6 k-points): 35 s on 16 vCPUs (AMD EPYC).", "r²SCAN single point with independent-particle optics, 2 runs (20 atoms, 72 k-points): 31 s (1 k-point for the optics, 68 empty bands) and 5.3 min (96 empty bands) on 4 vCPUs (AMD EPYC).", "Together these used 33 vCPU-minutes."]}}